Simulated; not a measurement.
{"formula": "BaPtAsO6", "space_group": "P312", "property": "electric field gradients and quadrupole couplings", "method": {"name": "r²SCAN", "program": "dft", "known_error": "In our tests on 74 crystals, none a known magnet or with a U, 83 quadrupole couplings lay typically 10% from the measured ones, but small ones can be far off, and in four salts with nearly degenerate d orbitals Fe's Mössbauer splittings were mostly 1.6 to 3 times too large."}, "notes": ["The gradients are for atoms at rest. Vzz is the tensor's principal value of largest size. A coupling is the size of eQVzz/h, for the isotope's tabulated quadrupole moment Q (Stone, IAEA, INDC(NDS)-0833, 2021).", "Spin–orbit coupling is left out, which can move the gradients at and beside Pt. In our tests it moved some heavy elements' by next to nothing, and Bi's in Bi₂Se₃ by over half.", "The remaining notes are on the crystal's structure and ground state.", "Without a U, r²SCAN can turn an insulating oxide or halide with moments into a metal.", "r²SCAN can give a metal moments that are too large, or that the real one lacks, and can choose the wrong order."], "caution": "Some of these results are doubtful; see the notes after them.", "structure": {"cell": {"a": 5.089, "c": 5.825}, "sites": [["Ba", "1a", 0, 0, 0], ["Pt", "1d", "1/3", "2/3", 0.5], ["As", "1f", "2/3", "1/3", 0.5], ["O", "6l", 0.3887, 0.0195, 0.6814]], "relaxed_in": "r²SCAN", "starting_structure": "a calculated one from the Alexandria database"}, "values": {"sites": {"Ba": {"Vzz_1e21_V_per_m2": -18.0, "asymmetry": 0.1, "isotope": "137Ba", "quadrupole_coupling_size_MHz": 103, "highest_NQR_line_MHz": 51.4}, "Pt": {"Vzz_1e21_V_per_m2": null}, "As": {"Vzz_1e21_V_per_m2": 4.93, "asymmetry": 0.26, "Vzz_axis": "at 74° to its shortest bond (to O)", "isotope": "75As", "quadrupole_coupling_size_MHz": 37.1, "highest_NQR_line_MHz": 18.7}, "O": {"Vzz_1e21_V_per_m2": -12.1, "asymmetry": 0.78, "isotope": "17O", "quadrupole_coupling_size_MHz": 7.51, "highest_NQR_line_MHz": 2.06}}}, "ground_state": {"method": "r²SCAN", "program": "dft", "energy_above_hull_meV_per_atom": 75, "magnetic_order": "ferromagnetic", "kind_of_order_is_decided_in_this_method": false}, "notes_on_the_results": {"notes": ["In 10²¹ V/m², Vzz comes out as −17.5 (asymmetry 0.48) at Pt. That isn't given as a value, since it's what is left of large parts that cancel, on which our codes have disagreed.", "By Löwdin's projections, As's p orbital along the axis of Vzz holds 0.65 electrons, and the two across it 0.67 each on average. These counts move charge from anions to cations, so they compare only between sites with like neighbours, and to about 0.03 electron. In our tests an imbalance of under 0.2 electron followed the gradient poorly.", "At Ba and O, a coarser mesh of k-points may change the gradient by up to a quarter, or by 0.04 × 10²¹ V/m² where it is small.", "The gradients are those of the magnetic state, whose order, uneven filling of the orbitals or slight distortion can give a site a gradient or an asymmetry that the structure's symmetry forbids. Where it makes a site's atoms differ, the largest is given. Vzz runs from −12.1 to +8.9 at O. An NQR line leaves out the hyperfine field of that order, which would split it.", "The remaining notes are on the crystal's structure and ground state.", "The magnetic order is undecided, since the lowest states are too close to rank with confidence.", "A distortion to a lower symmetry strains the crystal by up to 1.5% and shifts atoms by up to 0.04 Å, which is averaged out in the structure that is given."]}, "run_times": {"this_property": ["r²SCAN single point with electric field gradients, 2 runs (9 atoms, spin-polarised): 76 s (1,536 k-points) and 2.8 min (3,072 k-points) on 16 vCPUs (AMD EPYC).", "r²SCAN single point (9 atoms, 672 k-points, spin-polarised): 45 s on 16 vCPUs (AMD EPYC).", "Together these used 76 vCPU-minutes."]}}